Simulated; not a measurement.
{"formula": "AgGaSnTe4", "space_group": "I-4", "property": "dielectric response", "method": {"name": "r²SCAN perturbation theory for the field, and r²SCAN+rVV10 finite displacements for the vibrations, at 0 K", "program": "dft", "known_error": "In our tests against measurements, in r²SCAN, electronic permittivities over 5, in transition metals' compounds, were typically 16% too high (12 crystals), and static ones under 20 in those compounds were 13% off (10, mostly measured at room temperature)."}, "notes": ["In our tests on crystals that have gaps under 1.5 eV and no Pb or Bi, the electronic permittivity was up to 40% off.", "The indices and the reflectance, at normal incidence, hold well below the gap and above the vibrations, and the polarisability is by Clausius and Mossotti's relation. A single permittivity is a mean over directions, and the single index and the reflectance follow from the mean electronic permittivity. The principal indices are listed lowest first, and the birefringence is their spread.", "Tensors have x along a and y in the plane of a and b, and a Born tensor is that of the atom at its site's listed position, with a row for each direction of the field.", "The listed frequencies are harmonic, at Γ and transverse, with each degenerate set given once. Stability away from Γ wasn't calculated.", "The static permittivity is for a cell that keeps its shape, so it leaves out any part from a piezoelectric strain.", "The values leave out spin–orbit coupling.", "The remaining notes are on the crystal's structure and ground state.", "r²SCAN+rVV10 puts Cu's and Ag's filled d levels too high, so such a compound's gap is typically 0.6 to 1.1 eV too narrow, and can close.", "With spin–orbit coupling a gap in r²SCAN+rVV10 is usually too narrow, so it needn't be nearer the real one than the gap without."], "caution": "Some of these results are doubtful; see the notes after them.", "values": {"static_permittivity": 13.0, "electronic_permittivity": 10.5, "ionic_permittivity": 2.5, "refractive_index": 3.24, "principal_refractive_indices": [3.222, 3.222, 3.29], "birefringence": 0.068, "reflectance_below_the_gap": 0.28, "electronic_polarisability_Å3_per_formula_unit": 41.7, "static_permittivity_tensor": [[12.6, 0, 0], [0, 12.6, 0], [0, 0, 14.0]], "electronic_permittivity_tensor": [[10.4, 0, 0], [0, 10.4, 0], [0, 0, 10.8]], "born_charges_e": [{"site": "Ag", "mean": 1.0, "tensor": [[1.01, 0.05, 0], [-0.05, 1.01, 0], [0, 0, 0.99]]}, {"site": "Ga", "mean": 2.58, "tensor": [[2.57, -0.63, 0], [0.63, 2.57, 0], [0, 0, 2.62]]}, {"site": "Sn", "mean": 2.77, "tensor": [[2.61, 0.63, 0], [-0.63, 2.61, 0], [0, 0, 3.09]]}, {"site": "Te", "mean": -1.59, "tensor": [[-2.01, -0.09, -0.44], [-0.06, -1.08, 0.32], [-0.4, 0.66, -1.67]]}], "infrared_active_frequencies_cm-1": [43, 59, 64, 89, 121, 132, 169, 179, 195, 205], "permittivity_that_each_adds": [0.22, 0.23, 0.11, 0.03, 0.25, 0.26, 0.46, 0.47, 0.06, 0.41], "other_optical_frequencies_cm-1": [97, 126, 138], "highest_polar_longitudinal_frequency_cm-1": 212}, "structure": {"cell": {"a": 6.221, "c": 11.883}, "sites": [["Ag", "2a", 0, 0, 0], ["Ga", "2c", 0, 0.5, 0.25], ["Sn", "2b", 0, 0, 0.5], ["Te", "8g", 0.2374, 0.2626, 0.6422]], "relaxed_in": "r²SCAN+rVV10", "starting_structure": "a guess, made by putting other elements into another crystal's structure, and relaxing or resizing it with learned potentials"}, "ground_state": {"method": "r²SCAN+rVV10", "program": "dft", "energy_above_hull_meV_per_atom": 11, "magnetic_order": "none"}, "notes_on_the_results": {"notes": ["The least direct gap is only 1.06 eV in r²SCAN+rVV10, whose gaps are usually too narrow, so the electronic permittivity and the figures that grow with it may be too large. In our tests r²SCAN's ε∞ was 7% above measurement in GaAs, but 29% in Cu₂O, whose band edge has d states.", "Of the 2.50 that the ions add to the mean permittivity, 0.47 comes from the vibration at 179 cm⁻¹ (kinetic energy 52% Sn and 46% Te), 0.46 from that at 169 cm⁻¹ (60% Ga and 39% Te) and 0.41 from that at 205 cm⁻¹ (71% Ga and 26% Te). The lowest vibration that adds 0.1 or more is at 43 cm⁻¹ (58% Te and 33% Ag), and adds 0.22. The polar vibrations' mean frequency, weighted by what each adds and taken over inverse squares, is 92 cm⁻¹.", "The lowest optical vibration's kinetic energy is 58% Te and 33% Ag, and the highest one's 71% Ga and 26% Te."]}, "run_times": {"this_property": ["r²SCAN+rVV10 finite-difference Γ-point phonons with their ground state (7 atoms, 5×5×5 k-mesh): 67 s on 16 vCPUs (AMD EPYC).", "r²SCAN DFPT permittivity and Born charges with their ground state (7 atoms, 5×5×5 k-mesh, 7×7×7 k-mesh for the density and further k-points of its own for the field's response): 85 s on 16 vCPUs (AMD EPYC).", "Together these used 41 vCPU-minutes."]}}